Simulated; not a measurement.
{"formula": "UCmO4", "space_group": "R-3m", "property": "band gap", "method": {"name": "HSE06, without phonons or spin–orbit coupling", "program": "dft", "known_error": "In our tests on four magnetic dioxides of actinides, HSE06 missed the measured gap by 0.3 eV on average."}, "notes": ["Whether the gap is direct is judged in the zone of the magnetic cell, which is twice as large as the crystal's primitive cell and folds its bands.", "Spin–orbit coupling, which is left out, splits a partly filled f shell, and may change this gap markedly.", "The remaining notes are on the crystal's structure and ground state.", "Nearly all the compounds of Cm from which the hull is built are copies of like elements' compounds, so a missing competing phase is likelier than usual.", "The ground state's moments on uranium are the spins alone, without the orbital moments that spin–orbit coupling brings. The real moments on uranium, and their order, may be quite different, or they may vanish.", "An order of f orbitals can distort a crystal far more here than it really does.", "r²SCAN+U can choose the wrong magnetic order, or give one to a crystal that really has none."], "caution": "The crystal's structure or ground state is in some doubt; see the notes after the results.", "values": {"band_gap_eV": 2.71, "gap_type": "indirect", "least_direct_gap_eV": 2.87, "band_gap_with_spin_orbit_eV": null, "sizes_of_the_largest_moments_within_atomic_spheres_μB": {"Cm": 6.49, "U": 0.87}}, "structure": {"cell": {"a": 3.909, "c": 18.353}, "sites": [["U", "3a", 0, 0, 0], ["Cm", "3b", 0, 0, 0.5], ["O", "6c", 0, 0, 0.1165], ["O", "6c", 0, 0, 0.3665]], "relaxed_in": "r²SCAN+U (U = 1 eV on uranium)", "starting_structure": "a guess, made by putting other elements into another crystal's structure, with its cell estimated from like compounds, by learned potentials and a fit to DFT's volumes"}, "ground_state": {"method": "r²SCAN+U", "program": "dft", "energy_above_hull_meV_per_atom": 0, "band_gap_eV": 1.36, "band_gap_with_spin_orbit_eV": 1.11, "magnetic_order": "antiferromagnetic"}, "notes_on_the_results": {"notes": ["HSE06 with spin–orbit coupling isn't set up here for magnets. The change that the coupling makes in r²SCAN+U would leave a gap of 2.46 eV, but what it does to this partly filled shell there needn't hold in HSE06.", "The remaining notes are on the crystal's structure and ground state.", "An order of the f orbitals strains the crystal by up to 2.0% and shifts atoms by up to 0.02 Å, which is averaged out in the structure that is given."]}, "run_times": {"this_property": ["HSE06 single point with band energies, 2 runs (12 atoms, 48 k-points, bands at 4 k-points, spin-polarised): 5.4 to 13 min each on 16 vCPUs (Intel Xeon).", "PBEsol+U single point, 2 runs (12 atoms, 16 k-points, spin-polarised): 14 to 19 s each on 4 vCPUs.", "PBEsol+U search for the lowest filling of the orbitals (12 atoms, 16 k-points, spin-polarised, light settings): 96 s on 4 vCPUs (Intel Xeon).", "Together these used 5.1 vCPU-hours."]}}